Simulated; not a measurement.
{"formula": "BiRuO4", "space_group": "C2/c", "property": "surface energy and band edges", "of": {"face": "(1 1 0)", "terminations": ["O, with Ru at 1.05 Å beneath it as cut", "O, with Bi at 0.48 Å beneath it as cut"]}, "method": {"name": "r²SCAN on a slab, with HSE06 for the band edges that are marked so", "program": "dft", "known_error": "Magnets with a gap are untested, and on ten faces of other crystals ionisation energies were on average 0.8 eV too low in r²SCAN and 0.4 eV off in HSE06, and up to 1.7 and 1.1 too low."}, "notes": ["The slab was started in the crystal's magnetic order, and no other was tried at the face.", "The band edges given are the crystal's own.", "The surface stress is rough: in our test on one face of a metal, it went from 0.8 to 1.9 N/m with the mesh and the thickness.", "The moments are sizes, for each element's outermost atoms, however deep those lie. Each is within a sphere whose radius is about 0.4 of its atom's shortest bond, so a change in that bond at the face changes the value by that alone.", "The cut isn't flat, but goes round some atoms.", "The cut breaks 9.0 Ru–O (1.93 to 1.95 Å) bonds per nm², besides 12.0 Bi–O (2.80 to 2.96 Å) contacts, for the two new faces together.", "The slab's two sides differ, so its energy and stress are their means, and any pair of numbers is in the order of the terminations.", "The slab's atoms weren't shaken in DFT, so any distortion that orders the orbitals at the face may have been missed. In our tests with a U on six faces whose ions have a choice of orbitals, shaking lowered two surface energies, by 12 and 23%.", "The slab is bare and stoichiometric. A learned potential (PET-OMat) chose its cut and starting positions, from which r²SCAN relaxed it, with its middle held. A reconstruction may have been missed.", "The remaining notes are on the crystal's structure and ground state.", "The magnetic orders were compared without spin–orbit coupling, which is strong on Ru, and can change which is lowest.", "r²SCAN can choose the wrong magnetic order, or give one to a crystal that really has none."], "caution": "Some of these results are doubtful; see the notes after them.", "values": {"mean_surface_energy_J_per_m2": 0.92, "ionisation_energy_eV": [5.82, 5.43], "electron_affinity_eV": [5.51, 5.12], "ionisation_energy_hse06_eV": [6.83, 6.35], "electron_affinity_hse06_eV": [5.63, 5.15], "work_function_eV": [5.5, 5.11], "mean_tensile_surface_stress_averaged_over_directions_N_per_m": -1.9, "outer_atoms_move_out_from_slab_middle_A": [{"O": 0.29}, {"O": -0.07}], "moment_within_spheres_of_topmost_atoms_μB": [{"Ru": 0.31}, {"Ru": 0.1}], "their_moment_within_spheres_in_the_crystal_μB": [{"Ru": 1.35}, {"Ru": 1.35}]}, "structure": {"cell": {"a": 11.837, "b": 4.838, "c": 5.386, "beta": 105.18}, "sites": [["Bi", "4e", 0, 0.2546, 0.25], ["Ru", "4c", 0.25, 0.25, 0], ["O", "8f", 0.0964, 0.4055, 0.9605], ["O", "8f", 0.1914, 0.0446, 0.6802]], "relaxed_in": "r²SCAN", "starting_structure": "a calculated one from the Open Quantum Materials Database", "slab": {"atoms": 60, "thickness_A": 22.3, "surface_cell": {"a": 5.39, "b": 6.39, "gamma": 104.0}}}, "ground_state": {"method": "r²SCAN", "program": "dft", "energy_above_hull_meV_per_atom": 0, "magnetic_order": "antiferromagnetic"}, "notes_on_the_results": {"notes": ["Relaxing moves O atoms by up to 1.9 Å, so the values are of a face that has rearranged, and may no longer end as it was cut.", "The slab has no gap. That may be because its faces have states of their own or charge passes between them, but also because its d or f electrons have filled other orbitals than in the crystal, so all its values are doubtful.", "HSE06 was run on a mesh that is coarse for a slab with no gap, so its band edges are less sure.", "The values leave out spin–orbit coupling, which takes the crystal's gap from 0.31 to 0.24 eV, and can move both band edges.", "The remaining notes are on the crystal's structure and ground state.", "Without a U, the gap in r²SCAN of a compound with moments on an open d shell can be several times too narrow."]}, "run_times": {"this_property": ["The learned potential PET-OMat, first guess at the structure, which DFT may not use (12 atoms): 8 s on 4 vCPUs (Intel Xeon).", "The learned potential PET-OMat, screening and relaxations of candidate slabs, 3 runs (at most 96 atoms): from 1.8 min (1 face) to 9.9 min (14 faces) on 16 vCPUs (Intel Xeon), summing to 14 min.", "r²SCAN single point, 15 runs (spin-polarised): from 16 s (12 atoms, 200 k-points) to 13 min (60 atoms, 99 k-points, cell with vacuum) on 16 vCPUs (Intel Xeon), summing to 56 min.", "r²SCAN relaxation in a fixed cell, 7 runs (spin-polarised, cell with vacuum): from 2.9 min (144 atoms, 5 k-points, 7 steps) to 16 min (36 atoms, 20 k-points, 15 steps) on 16 vCPUs, summing to 46 min.", "HSE06 single point with band energies (12 atoms, 48 k-points, bands at 3 k-points, spin-polarised): 73 s on 16 vCPUs (Intel Xeon).", "r²SCAN single point with band energies (12 atoms, 48 k-points, bands at 1 k-point, spin-polarised): 19 s on 4 vCPUs (Intel Xeon).", "r²SCAN single point with band energies, 3 runs (spin-polarised): from 13 s (12 atoms, 128 k-points, bands at 1 k-point) to 11 min (144 atoms, 12 k-points, bands at 14 k-points, cell with vacuum) on 16 vCPUs (Intel Xeon), summing to 16 min.", "HSE06 single point, 3 runs (spin-polarised, cell with vacuum): from 6.0 min (48 atoms, 9 k-points) to 26 min (96 atoms, 4 k-points) on 16 vCPUs (Intel Xeon), summing to 43 min.", "Together these used 47 vCPU-hours.", "These runs were for 3 cuts of its faces together."]}}